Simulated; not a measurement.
{"formula": "YBi(PO4)2", "space_group": "I-4m2", "property": "point defect", "of": {"defect": "Cl on O's site", "site": ["O", "8i", 0.3247, 0, 0.0966]}, "method": {"name": "r²SCAN supercell at one k-point, searched from several starting structures in PBEsol, corrected for its size, and set against HSE06's band edges", "program": "VASP 6.6.1, with our DFT code for the band edges and the permittivity, and pydefect 0.10.1 for the correction"}, "notes": ["Only the nearest neighbours are listed, so longer bonds may be left out. In such a compound of Bi, HSE06's gap may be too wide as well as too narrow, and the levels' depths err with it. The edges' error also passes into the formation energies of charged states, and of those with a shallow or localised carrier.", "The remaining notes are on the crystal's structure and ground state.", "With spin–orbit coupling a gap in r²SCAN is usually too narrow, so it needn't be nearer the real one than the gap without."], "values": {"host_band_gap_eV": 6.24, "stable_charges": [1, -1], "transition_levels": [{"charges": "+1/-1", "above_valence_band_eV": 3.79, "below_conduction_band_eV": 2.46}], "formation_energy_with_fermi_level_at_valence_band_top_eV": {"+1": -0.55, "0": 3.76, "-1": 7.03}, "formation_energy_with_fermi_level_in_mid_gap_eV": 2.57, "growth_for_these_energies": {"favours_the_defect": "most", "chemical_potentials_from_elements_at_0_K_eV": {"Cl": -1.53, "O": -3.07}, "in_equilibrium_with": ["the phases into which the crystal would decompose, in its place", "elemental Bi", "solid BiPO₄ from the Materials Project", "solid BiCl₃ from our own calculations", "solid Bi₂P₄O₁₃ from the Materials Project"]}}, "structure": {"cell": {"a": 7.015, "c": 6.11}, "sites": [["Y", "2a", 0, 0, 0], ["Bi", "2c", 0, 0.5, 0.25], ["P", "2b", 0, 0, 0.5], ["P", "2d", 0, 0.5, 0.75], ["O", "8i", 0.1696, 0, 0.6606], ["O", "8i", 0.3247, 0, 0.0966]], "relaxed_in": "r²SCAN", "starting_structure": "a calculated one, made by putting other elements into a structure from the Materials Project or the Crystallography Open Database and relaxing it with the learned potential PET-OMat"}, "ground_state": {"method": "r²SCAN", "program": "our DFT code", "energy_above_hull_meV_per_atom": 22, "magnetic_order": "none"}, "notes_on_the_results": {"notes": ["Charges from +1 to −1 were calculated, in a supercell of 72 atoms whose images lie 9.9 Å apart. There, at one mean-value k-point, away from Γ, VASP relaxed 13 defect structures with PBEsol, and then, with r²SCAN, the best at each charge that the defect held. A relaxation stops, often at its first step in the second functional, once it is predicted to gain under 4 meV more in the first or 8 meV in the second, and that gain is counted. One that runs out of steps may have up to 50 meV left. The size correction (after Kumagai and Oba) uses a static permittivity of 13.4 to 16.6 by axis. Of two sites it is on the one that is lowest at a charge of +1, by 0.11 eV in PBEsol. Its other charges were started only there, and on another site its levels may differ.", "Aligned by the mean electrostatic potential, HSE06's valence-band top lies 0.58 eV below r²SCAN's, and its conduction-band bottom 0.23 eV above r²SCAN's, whose gap is 5.43 eV with the supercell's settings. These values leave out spin–orbit coupling, which narrows the ground state's gap by 1.26 eV. Unless it is said below, a deep level stays put while those edges move, so its depth changes by that edge's shift.", "The level (+1/−1) takes more than one electron at once (negative U), and there the charge 0 lies 0.52 eV higher.", "At a charge of +1, it has 1 P at 2.05 Å, 1 Y at 2.64 Å and 1 Bi at 2.81 Å, where O had 1 P at 1.55 Å, 1 Y at 2.35 Å and 1 Bi at 2.45 Å, and lies 0.3 Å off the site. At a charge of −1, it has 1 Y at 2.56 Å, 1 Bi at 2.62 Å, 6 O at 2.89 to 3.00 Å and 1 P at 2.97 Å, where O had 1 P at 1.55 Å, 1 Y at 2.35 Å, 1 Bi at 2.45 Å and 6 O at 2.46 to 2.97 Å, and lies 0.3 Å off the site, and one P atom has moved 1.4 Å away from the defect's site.", "These energies put the crystal 22 meV per atom above its competing phases of other formulas, which is within the functional's error, so it is taken as level with them, which narrows the chemical potentials' range or fixes them.", "Cl₂ and O₂ are taken as no richer than at 1000 K and 1 bar, and all else is at 0 K. With the Fermi level less than 0.55 eV above the valence-band top its energy is below zero, so it would form until it had pushed the Fermi level back.", "The remaining notes are on the crystal's structure and ground state.", "Without spin–orbit coupling, a wide gap in r²SCAN of an oxide of Bi is typically within about 10% of the measured edge of absorption."], "on_the_method": {"known_error": "Twenty donors' levels were 0.15 eV from measured ones on average, but the seven deeper than 0.1 eV were 0.4 off and the worst 1.4; formation energies were 0.5 eV off for Schottky and Frenkel pairs, nearly all in halides, and a like calculation of neutral oxygen vacancies was 0.8 eV off."}}, "run_times": {"this_property": ["Our DFT code, r²SCAN single point (12 atoms, 4×4×4 k-mesh): 8 s on 4 vCPUs (AMD EPYC).", "Our DFT code, HSE06 single point with band energies (12 atoms, 32 k-points, bands at 2 k-points): 12 s on 16 vCPUs (AMD EPYC).", "Our DFT code, r²SCAN single point with band energies (12 atoms, 5×5×5 k-mesh, bands at 4 k-points): 9 s on 4 vCPUs (Intel Xeon).", "Our DFT code, r²SCAN DFPT Γ-point phonons, permittivity and Born charges with their ground state (12 atoms, 4×4×4 k-mesh, further k-points of its own for the field's response): 21 s on 16 vCPUs (AMD EPYC).", "pydefect, finite-size charge corrections, 11 runs: 1 to 3 s each on 4 vCPUs, summing to 25 s.", "Its runs, timed or not, include those on the perfect crystal, and any on an element, but not those behind its hull of competing phases."]}}